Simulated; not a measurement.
{"fragment": "Co(cyclo[C(CHCH3)CHCHCHCH])", "formula": "CoC7H8", "face": "CoAl(110)", "about": "Part of a network of reactions for the thermal atomic layer deposition of CoAl on itself. The slab was cut from the crystal at rev-vdW-DF2's lattice (a = 2.839 Å), and is 6.2 Å thick, with its lowest 50% of atoms held and Al and Co outermost. It's the face that NiAl and RhAl have lowest in rev-vdW-DF2, and its surface energy is 5% above that of CoAl's own lowest, (210), at the middle of the film's range of chemical potentials. In rev-vdW-DF2's tests of this slab with Cl, CO and an adatom, a finer k-mesh than the energies' moved an energy of adsorption by up to 0.02 eV (0.8%), a wider cell (where the site was the same) by 0.006 eV (0.3%), and more held layers by 0.04 eV (1.9%), where the percentages are of those energies' mean size. The clean slab has no moment in rev-vdW-DF2, but r²SCAN+rVV10 has a magnetic state that is 41 meV an atom lower, which isn't used.", "method": "Plane-wave PAW DFT. rev-vdW-DF2 made the structures and vibrations, from starts that learned potentials proposed, and r²SCAN+rVV10, optB88-vdW and RPBE are single points on those structures. optB88-vdW is close kin to rev-vdW-DF2, so their agreement shows little, and RPBE has no dispersion, so it binds large fragments too weakly. A star marks what is adsorbed. Each fragment is alone in its cell on a clean face, where a film that grows is crowded and rough. Energies are electronic, with no zero-point energy unless they say so. The slab is Al32Co32, with its lowest 32 atoms held, in a cell of 0.91 nm² by 22.5 Å, with a dipole correction. Its k-mesh is 2×2 shifted for structures and 3×3 shifted for energies, which are extrapolated from a Gaussian smearing of 0.2 eV. Each energy had a search for lower electronic states. rev-vdW-DF2's also tested for a magnet, and the other methods have spin only where it found one. Free molecules and solids were relaxed in rev-vdW-DF2 too, in cells and meshes of their own, and each method has one cutoff for them and the slab. Atoms count as bonded within 1.22 times the sum of their covalent radii plus 0.1 Å, and hollows of different stacking aren't told apart. Wavenumbers are with the slab held still, so by the reduced mass the stretch of a bond to one of its atoms is too low, by up to about half where that atom is much the lighter.", "search": "The learned potential PET-MAD relaxed 112 starts, which were made by docking it at random sites. It then tried 96 changes to the lowest. Another learned potential relaxed 144 more starts. DFT relaxed 6 of the proposed structures. Its state came from none of those searches' starts, but from a second search or a saddle's descent.", "known_errors": ["Against 9 binding energies of H, O and small molecules on Ru, Rh and Ir, derived from measurements, the mean absolute error was 0.33 eV (29% of the mean size) in rev-vdW-DF2, 0.49 (43%) in r²SCAN+rVV10, 0.33 (29%) in optB88-vdW and 0.29 (25%) in RPBE. In rev-vdW-DF2, all of them were too strong. RPBE's error is mostly that of NH₃ and two alkanes, which it binds too weakly or not at all. In rev-vdW-DF2, 7 differences between them of over 0.2 eV (0.61 on average) were 25% off, and 100% had the right sign. So rev-vdW-DF2 missed our pass mark (0.2 eV and 25%, with differences under 50% off and 85% right in sign). Trends between faces are barely tested. No measured case had a halogen, a precursor or a large ligand, or was on Mo or a compound.", "In all 26 whole reactions that were checked against tabulated enthalpies (of metal halides, carbonyls and RuO₄), all four methods put the way from the gaseous precursor to the film too far uphill, by a mean 1.6 to 1.9 eV a molecule (47% to 57% of the mean size). Their spread doesn't show this error, and how it's shared among the steps is unknown.", "A random 75 early fragments were searched again, about three times as hard and from another seed. In rev-vdW-DF2 that found a state over 0.1 eV lower (3% of a mean formation energy) in 6 of them, by at most 0.8 eV. The larger ones among them had had about 50 to 65 starts on PET-MAD, where later ones have 112."], "first_starts_that_became_something_else_on_PET-MAD": {"Co(CH3CHCCHCHCHCH)*": 10, "Co(cyclo[CCH(CH)CH(CH3)CH(CH)])*": 1, "Co(CH3CHC)(C2H2)2*": 1, "CoH(cyclo[C(CCH3)CCHCHCH])* + H*": 1}, "formation_energy_eV": {"reaction": "Co(solid) + 7 CH4(g) → Co(cyclo[C(CHCH3)CHCHCHCH])* + 10 H2(g)", "rev-vdW-DF2": 6.34, "optB88-vdW": 6.46, "RPBE": 8.47, "range": "2.13 eV, 30% of their mean size (0.12 eV without RPBE)", "signs": "agree"}, "in_rev-vdW-DF2": {"bonded": "Co to 2 Al and 2 Co; C to 1 Al; C to 1 Co (×2); C to 1 Al and 1 Co (×2)", "bonds_to_the_slab_Å": {"Co1–Co(s)": [2.28, 2.29], "Co1–Al(s)": [2.33, 2.84], "C8–Al(s)": [2.43], "C9–Co(s)": [2.08], "C11–Co(s)": [2.07], "C11–Al(s)": [2.53], "C13–Co(s)": [2.07], "C13–Al(s)": [2.52], "C15–Co(s)": [2.08]}, "own_bonds_Å": {"Co1–C6": 1.97, "C2–C6": 1.51, "Co1–C8": 2.09, "C6–C8": 1.43, "C8–C9": 1.51, "C9–C11": 1.45, "C11–C13": 1.5, "C8–C15": 1.51, "C13–C15": 1.45}, "bader_charge_e": -1.1, "bader_charges_e": {"Co1": -0.12, "C2": 0.03, "C6": -0.14, "C8": -0.2, "C9": -0.19, "C11": -0.23, "C13": -0.23, "C15": -0.19}, "work_function_eV": {"clean": 5.0, "with_it": 3.92}, "d_band_centre_of_the_bonded_atoms_when_clean_eV": -0.72, "moment_of_the_cell_μB": 3.3, "largest_move_of_a_slab_atom_Å": 0.18, "wavenumbers_cm-1": "90 102 126 138 148 180 202 212 246 274 356 383 437 449 571 598 625 712 779 788 828 834 892 913 948 951 981 1006 1031 1042 1133 1197 1205 1244 1295 1314 1357 1384 1435 1442 2901 2974 2983 3010 3029 3036 3043 3056", "poses_and_their_eV_above_it_on_the_structures_mesh": [["Co to 2 Al and 2 Co; C to 1 Al; C to 1 Co (×2); C to 1 Al and 1 Co (×2)", 0.0], ["Co to 2 Al and 2 Co; C to 1 Al and 2 Co; H to 1 Co", 0.41], ["Co to 2 Al and 2 Co; C to 1 Co", 0.45], ["Co to 2 Al and 1 Co; C to 1 Co", 0.46], ["Co to 2 Al and 2 Co; C to 1 Al and 1 Co", 0.47], ["Co to 2 Al and 2 Co; C to 1 Co (×2); C to 1 Al and 1 Co", 0.49]], "structure_Å": "Co1 0.00 0.00 1.53; C2 1.21 0.64 4.07; H3 1.69 1.42 3.47; H4 0.33 1.09 4.56; H5 1.92 0.34 4.87; C6 0.79 -0.56 3.24; H7 0.09 -1.25 3.73; C8 1.62 -1.12 2.22; C9 1.62 -2.60 1.90; H10 0.87 -3.22 2.40; C11 3.00 -3.04 1.84; H12 3.33 -3.94 2.35; C13 3.87 -1.82 1.84; H14 4.84 -1.85 2.35; C15 3.02 -0.65 1.90; H16 3.38 0.25 2.40; Al(s) -1.97 1.40 0.05; Al(s) 1.30 -0.91 -0.17; Co(s) -1.20 -0.93 -0.17; Co(s) 0.48 1.44 -0.18; Co(s) 2.13 -3.20 -0.03; Al(s) 4.63 -3.27 -0.09; Co(s) 3.74 -0.93 -0.03"}, "doubts": ["Some of these results are doubtful; see the notes after them."], "notes_on_the_results": {"doubts": ["It has a moment, but r²SCAN+rVV10 would make the whole slab a magnet. So that method ran without spin, and its energy includes rev-vdW-DF2's change with spin, of -0.19 eV.", "It had the program's warning on its electronic state: unconfirmed state.", "The solid metal has r²SCAN+rVV10's own change with spin, which is larger than rev-vdW-DF2's. So no energy against it is given in that method where the surface takes rev-vdW-DF2's."]}, "run_times": ["a search for a fragment's poses with the learned potential PET-MAD (80 atoms): 1,897 s on 16 vCPUs (Intel Xeon).", "relaxations with a learned potential, and not DFT (80 atoms): 20 s on one shared H100.", "rev-vdW-DF2 relaxation of a slab, 7 runs (64 to 80 atoms): 17 to 590 s each on 16 vCPUs (AMD EPYC, Intel Xeon).", "rev-vdW-DF2 single point on a slab, with a search for lower electronic states, 4 runs (64 to 80 atoms): 11 to 1,024 s each on 16 vCPUs (AMD EPYC, Intel Xeon).", "r²SCAN+rVV10 single point on a slab, with a search for lower electronic states, 2 runs (64 to 80 atoms): 62 to 111 s each on 16 vCPUs (AMD EPYC).", "optB88-vdW single point on a slab, with a search for lower electronic states, 2 runs (64 to 80 atoms): 23 to 577 s each on 16 vCPUs (AMD EPYC).", "RPBE single point on a slab, with a search for lower electronic states, 2 runs (64 to 80 atoms): 15 to 688 s each on 16 vCPUs (AMD EPYC, Intel Xeon).", "rev-vdW-DF2 force constants of an adsorbate by finite differences in the DFT code, 3 runs (80 atoms): 436 to 1,502 s each on 16 vCPUs (AMD EPYC, Intel Xeon)."]}